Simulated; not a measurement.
{"material": "amorphous SiO₂/largely crystalline HfO₂ with an oxide layer of 50% Li and 50% Nb", "family": "dipole layers between amorphous silica and largely crystalline hafnia", "design": {"dopant": "Li", "codopant": "Nb", "share": 50}, "added_cations_1e14_per_cm2": {"Li": 3.63, "Nb": 3.63}, "method": "Learned potentials made this structure. NEP89 quenched the two films, and PET-MAD relaxed them, and then, with every mass set to 25 u, melted the middle of the stack at 5000 K, held it at 3200 K for 4.5 ps, cooled it to 1400 K in 9 ps and then to 100 K, and relaxed it. r²SCAN at 500 eV (PAW, Γ point, dipole correction) then relaxed it for up to 12 steps, towards 0.12 eV/Å. Atoms tagged 0 stayed where the potentials put them, and those tagged 2 moved as one body. The undoped stacks' and crystalline oxides' values were calculated beforehand in the DFT code, with the same PAW files. A threshold shift is the vacuum step of a blank, which is the same stack with a layer of HfO₂, less this stack's.", "check_against_measurements": "This method missed its check: for six elements, differences between mean shifts were 0.32 V off, where 0.25 was allowed and predicting no change gives 0.44. That supports a large change's direction, and not its size. The other quantities are unchecked. No measured shift was compared for Li. No measured shift was compared for Nb.", "limits": "There is no silicon channel, gate metal or fixed charge, and the layer was put at the interface by hand. The potentials have no explicit long-range electrostatics. PET-MAD's energies favour large dipoles more than r²SCAN's do, so it probably exaggerates differences between layers. The slab's free faces can set its gap. The melt's height is fixed by an assumed volume for each oxide, which the added thickness mostly repeats.", "note": "This is one small glass. Its step scatters from glass to glass by 0.6 to 1.2 V, depending on the layer, so only the mean of many is a prediction. A state's shares are as the DFT code divides it among the atoms, and another division would give other shares.", "zero_of_the_shifts": "The blank only adds HfO₂ to HfO₂, which should shift nothing, yet its vacuum step lies 0.26 ± 0.05 V from that of the stack with no layer, for an unknown cause. So the zero of these shifts is unsure by about that much, and those from the blank were mostly more negative than the measured ones.", "threshold_shift_of_all_cells_V": {"mean": -0.575, "standard_error": 0.079, "cells": 125, "mean_from_the_stack_with_no_layer": -0.315}, "r2SCAN": {"vacuum_step_hafnia_less_silica_eV": 0.099, "slab_gap_eV": 2.88, "highest_filled_state_shares": {"O": 0.94, "Si": 0.0, "Hf": 0.04, "Nb": 0.01, "Li": 0.02}, "lowest_empty_state_shares": {"O": 0.31, "Si": 0.01, "Hf": 0.02, "Nb": 0.66, "Li": 0.0}, "threshold_shift_V": -0.866, "largest_force_left_eV_per_angstrom": 0.091, "dopants": {"Li": {"effective_coordination_number": 3.12, "oxygen_bond_angstrom": 1.955, "share_of_its_oxygens_on_Si": 0.7, "share_of_its_oxygens_on_Hf": 0.4}, "Nb": {"effective_coordination_number": 4.76, "oxygen_bond_angstrom": 1.93, "share_of_its_oxygens_on_Si": 0.32, "share_of_its_oxygens_on_Hf": 0.63}}, "Si_O_Si_bridges": 42, "oxygens_on_one_Si": 12, "O_O_bonds": 0}, "structure_from_the_learned_potentials": {"cell_angstrom": [10.5, 10.5, 29.0], "elements": "O Si Si O O Si Si O O Si O O O O O O Si Si O O O O O Si O O O O O Si O O Si Si Si O O O O O Si O Si O O Si O Si O O O O O O Si Si Si O Si O Si O O O O O Si Si Si O O O O O Hf O O O O O Hf O Hf O Hf O O O O Hf O O O O O Hf O Hf Hf O Hf O O Hf Hf O O O O Hf O O Hf O O Hf Hf O Hf Hf O Hf Hf O O O Hf O O O O Hf O Hf O O Hf Hf O O O O O O Nb Li Nb O O Nb O O Li O O O Li O O O O Nb O Li", "tags": "10001001011011011111001100001111101001110010110010011001110010110010011122221221212122121122222112222121121211221221121211111121211221122211111111111111111111111111", "positions_angstrom": [[1.555, 3.22, 10.988], [0.858, 0.258, 6.825], [0.683, 7.931, 6.477], [0.767, 7.976, 8.107], [6.737, 4.394, 14.693], [5.648, 7.048, 6.732], [1.409, 3.101, 6.89], [7.441, 7.015, 14.811], [6.904, 7.275, 5.679], [4.723, 1.044, 10.543], [9.891, 9.438, 9.77], [8.52, 2.298, 8.352], [4.828, 1.811, 11.942], [6.017, 1.463, 9.625], [2.857, 6.079, 8.197], [4.368, 9.968, 10.78], [1.024, 4.682, 11.456], [5.35, 1.454, 13.446], [8.85, 7.678, 11.259], [1.974, 8.834, 10.338], [10.346, 3.455, 6.632], [1.143, 9.414, 5.943], [0.831, 4.584, 13.015], [8.306, 1.264, 12.353], [4.306, 6.373, 6.076], [8.108, 4.556, 7.131], [7.948, 8.412, 7.764], [8.141, 2.042, 5.879], [8.373, 10.213, 11.81], [7.368, 2.426, 9.583], [1.992, 5.936, 14.79], [10.171, 5.308, 10.77], [4.767, 6.941, 11.96], [8.178, 8.204, 6.143], [8.502, 9.152, 10.622], [1.36, 10.481, 8.348], [1.685, 6.778, 5.949], [3.353, 1.521, 9.811], [7.052, 9.284, 9.79], [2.329, 10.195, 12.669], [8.206, 0.493, 6.433], [6.148, 6.028, 7.88], [8.964, 7.052, 15.486], [6.993, 0.261, 7.528], [0.135, 4.132, 15.603], [3.035, 9.325, 11.545], [1.627, 2.932, 8.477], [8.802, 3.104, 6.956], [8.112, 2.194, 10.986], [5.395, 8.51, 7.461], [6.852, 3.969, 9.382], [7.917, 5.322, 12.098], [4.546, 6.466, 10.389], [9.749, 0.4, 6.947], [2.838, 5.842, 6.603], [2.576, 2.896, 9.761], [8.744, 6.105, 10.952], [3.709, 4.059, 9.639], [6.639, 9.308, 8.196], [1.596, 1.596, 6.257], [0.58, 5.224, 14.506], [2.412, 4.269, 6.317], [6.267, 7.448, 12.248], [9.048, 6.246, 16.884], [9.667, 7.594, 5.954], [8.064, 9.692, 5.438], [3.368, 5.627, 9.709], [0.899, 9.18, 9.198], [7.376, 5.182, 8.448], [8.303, 6.088, 9.384], [4.845, 5.685, 13.04], [2.031, 5.756, 10.666], [4.693, 6.655, 21.751], [4.363, 8.404, 23.562], [3.214, 10.155, 23.136], [7.172, 4.905, 23.515], [6.102, 4.917, 19.969], [9.616, 8.408, 23.559], [7.214, 10.158, 21.556], [1.015, 3.093, 17.895], [0.55, 1.405, 22.029], [6.424, 4.072, 17.643], [5.807, 4.904, 22.037], [1.16, 0.044, 17.768], [3.217, 3.155, 23.133], [1.919, 4.91, 23.512], [4.473, 8.232, 16.168], [7.22, 6.649, 21.554], [4.308, 5.171, 16.324], [7.734, 10.054, 19.368], [4.69, 3.155, 21.742], [4.689, 10.158, 21.751], [9.941, 6.659, 21.746], [1.918, 1.405, 23.502], [9.615, 4.91, 23.562], [2.076, 10.206, 19.464], [9.14, 10.194, 17.911], [8.47, 6.655, 23.139], [5.805, 1.407, 22.04], [9.613, 1.401, 23.557], [8.468, 3.156, 23.144], [1.489, 0.637, 14.89], [1.965, 3.159, 21.549], [2.322, 3.113, 19.413], [4.802, 5.114, 18.396], [7.22, 3.156, 21.557], [0.801, 1.408, 19.936], [9.941, 3.159, 21.753], [8.54, 1.464, 19.684], [10.011, 1.507, 18.255], [9.935, 10.155, 21.741], [7.174, 8.405, 23.507], [10.142, 4.784, 17.811], [1.965, 10.152, 21.548], [1.969, 6.655, 21.549], [7.462, 3.273, 19.318], [7.549, 6.739, 19.516], [4.359, 1.41, 23.561], [2.851, 6.856, 16.255], [3.217, 6.654, 23.137], [6.054, 8.394, 19.899], [4.777, 1.158, 18.14], [1.977, 6.513, 19.449], [6.298, 9.996, 17.827], [0.721, 4.929, 19.781], [5.915, 1.909, 16.581], [0.556, 4.909, 22.034], [6.215, 6.781, 17.941], [1.922, 8.407, 23.506], [3.991, 3.15, 18.001], [8.66, 8.303, 19.648], [8.468, 10.154, 23.138], [7.171, 1.409, 23.516], [0.099, 10.003, 16.169], [3.288, 4.903, 19.748], [4.361, 4.901, 23.556], [0.554, 8.409, 22.031], [5.803, 8.406, 22.037], [1.333, 6.203, 17.517], [6.044, 1.602, 19.678], [3.301, 1.366, 19.599], [8.898, 3.164, 17.827], [3.859, 9.623, 18.665], [9.961, 1.358, 16.163], [3.077, 10.169, 14.958], [9.361, 2.503, 14.834], [5.484, 3.572, 15.908], [4.724, 0.048, 13.959], [6.976, 1.423, 13.318], [5.194, 8.446, 17.904], [9.393, 8.585, 15.545], [1.966, 8.69, 15.69], [0.633, 6.343, 9.308], [1.229, 8.365, 19.849], [3.665, 6.976, 18.316], [8.656, 5.068, 19.355], [0.83, 0.874, 13.048], [9.608, 1.654, 13.15], [4.747, 2.659, 14.368], [3.634, 0.542, 16.424], [9.867, 6.298, 14.339], [6.742, 5.907, 13.493], [3.568, 7.961, 12.272], [1.101, 2.457, 15.996]]}, "structure_after_r2SCAN": {"cell_angstrom": [10.5, 10.5, 29.0], "elements": "O Si Si O O Si Si O O Si O O O O O O Si Si O O O O O Si O O O O O Si O O Si Si Si O O O O O Si O Si O O Si O Si O O O O O O Si Si Si O Si O Si O O O O O Si Si Si O O O O O Hf O O O O O Hf O Hf O Hf O O O O Hf O O O O O Hf O Hf Hf O Hf O O Hf Hf O O O O Hf O O Hf O O Hf Hf O Hf Hf O Hf Hf O O O Hf O O O O Hf O Hf O O Hf Hf O O O O O O Nb Li Nb O O Nb O O Li O O O Li O O O O Nb O Li", "tags": "10001001011011011111001100001111101001110010110010011001110010110010011122221221212122121122222112222121121211221221121211111121211221122211111111111111111111111111", "positions_angstrom": [[1.645, 3.313, 10.974], [0.858, 0.258, 6.825], [0.683, 7.931, 6.477], [0.767, 7.976, 8.107], [6.947, 4.682, 14.556], [5.648, 7.048, 6.732], [1.409, 3.101, 6.89], [7.587, 7.36, 14.641], [6.904, 7.275, 5.679], [4.766, 1.088, 10.496], [9.903, 9.518, 9.732], [8.52, 2.298, 8.352], [4.933, 1.938, 11.838], [6.052, 1.472, 9.563], [2.857, 6.079, 8.197], [4.427, 10.008, 10.685], [1.139, 4.794, 11.4], [5.496, 1.684, 13.35], [8.957, 7.738, 11.179], [2.011, 8.816, 10.294], [10.346, 3.455, 6.632], [1.143, 9.414, 5.943], [0.875, 4.776, 12.944], [8.416, 1.336, 12.303], [4.306, 6.373, 6.076], [8.108, 4.556, 7.131], [7.948, 8.412, 7.764], [8.141, 2.042, 5.879], [8.411, 10.269, 11.797], [7.384, 2.438, 9.57], [2.13, 6.352, 14.524], [10.345, 5.435, 10.613], [4.917, 7.031, 11.846], [8.178, 8.204, 6.143], [8.531, 9.211, 10.606], [1.36, 10.481, 8.348], [1.685, 6.778, 5.949], [3.377, 1.552, 9.786], [7.08, 9.317, 9.779], [2.43, 10.282, 12.548], [8.206, 0.493, 6.433], [6.148, 6.028, 7.88], [9.125, 7.488, 15.256], [6.993, 0.261, 7.528], [0.278, 4.596, 15.482], [3.103, 9.359, 11.464], [1.627, 2.932, 8.477], [8.802, 3.104, 6.956], [8.18, 2.227, 10.931], [5.395, 8.51, 7.461], [6.852, 3.969, 9.382], [8.111, 5.392, 12.018], [4.7, 6.496, 10.281], [9.749, 0.4, 6.947], [2.838, 5.842, 6.603], [2.625, 2.936, 9.727], [8.888, 6.171, 10.85], [3.783, 4.07, 9.546], [6.639, 9.308, 8.196], [1.596, 1.596, 6.257], [0.711, 5.63, 14.338], [2.412, 4.269, 6.317], [6.403, 7.605, 12.066], [9.282, 6.746, 16.683], [9.667, 7.594, 5.954], [8.064, 9.692, 5.438], [3.501, 5.643, 9.674], [0.899, 9.18, 9.198], [7.376, 5.182, 8.448], [8.332, 6.096, 9.334], [5.061, 5.818, 12.941], [2.224, 5.816, 10.684], [4.968, 7.132, 21.491], [4.638, 8.881, 23.302], [3.489, 10.632, 22.876], [7.446, 5.382, 23.255], [6.356, 5.395, 19.702], [9.891, 8.884, 23.299], [7.489, 10.635, 21.296], [1.26, 3.541, 17.649], [0.825, 1.882, 21.769], [6.658, 4.509, 17.384], [6.082, 5.381, 21.777], [1.34, 0.473, 17.542], [3.492, 3.631, 22.873], [2.194, 5.387, 23.252], [4.609, 8.705, 15.907], [7.495, 7.126, 21.294], [4.501, 5.61, 16.08], [7.956, 10.52, 19.12], [4.965, 3.632, 21.483], [4.964, 10.634, 21.491], [10.216, 7.135, 21.486], [2.193, 1.882, 23.242], [9.89, 5.387, 23.302], [2.306, 10.666, 19.212], [9.331, 10.654, 17.636], [8.745, 7.132, 22.879], [6.08, 1.884, 21.78], [9.888, 1.878, 23.297], [8.743, 3.633, 22.884], [1.708, 0.994, 14.697], [2.24, 3.636, 21.289], [2.566, 3.575, 19.156], [5.054, 5.584, 18.14], [7.495, 3.632, 21.298], [1.058, 1.884, 19.682], [10.216, 3.636, 21.494], [8.787, 1.914, 19.445], [10.248, 1.963, 18.02], [10.21, 10.632, 21.481], [7.449, 8.882, 23.248], [10.376, 5.245, 17.585], [2.24, 10.629, 21.288], [2.244, 7.131, 21.289], [7.72, 3.74, 19.077], [7.799, 7.212, 19.251], [4.634, 1.886, 23.301], [3.047, 7.228, 16.005], [3.492, 7.131, 22.877], [6.301, 8.853, 19.624], [5.015, 1.568, 17.951], [2.233, 6.976, 19.204], [6.513, 10.431, 17.57], [0.982, 5.39, 19.54], [6.181, 2.281, 16.401], [0.831, 5.386, 21.774], [6.441, 7.246, 17.668], [2.196, 8.884, 23.246], [4.252, 3.583, 17.695], [8.9, 8.78, 19.393], [8.743, 10.631, 22.878], [7.446, 1.886, 23.256], [0.235, 10.427, 15.958], [3.543, 5.352, 19.47], [4.636, 5.378, 23.296], [0.829, 8.885, 21.771], [6.078, 8.883, 21.777], [1.576, 6.609, 17.283], [6.299, 2.039, 19.451], [3.54, 1.83, 19.357], [9.138, 3.622, 17.607], [4.096, 10.058, 18.466], [10.197, 1.818, 15.935], [3.256, 10.484, 14.885], [9.513, 2.848, 14.603], [5.64, 3.9, 15.756], [4.868, 0.281, 13.841], [7.114, 1.607, 13.262], [5.407, 8.891, 17.64], [9.537, 9.024, 15.241], [2.078, 9.051, 15.58], [0.95, 6.41, 9.27], [1.482, 8.826, 19.593], [3.904, 7.435, 18.066], [8.9, 5.532, 19.126], [1.013, 1.054, 12.899], [9.755, 1.744, 13.026], [4.926, 2.941, 14.213], [3.829, 0.952, 16.286], [9.996, 6.687, 14.104], [6.964, 6.154, 13.366], [3.681, 8.003, 12.155], [1.302, 2.897, 15.763]]}, "run_times": ["melt and quench of 2 cells with the learned potential PET-MAD, 64 runs (164 atoms): 2,127 to 5,883 s each on 4 vCPUs (AMD EPYC, Intel Xeon).", "r²SCAN relaxation, 125 runs (164 atoms): 100 to 627 s each on 16 vCPUs (AMD EPYC, Intel Xeon).", "HSE06 single point, 4 runs (164 atoms): 667 to 823 s each on 16 vCPUs (AMD EPYC, Intel Xeon)."]}